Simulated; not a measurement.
{"formula": "Na3Ca3AlAs4", "space_group": "P6_3mc", "property": "relaxed structure and formation energy", "method": {"name": "r²SCAN+rVV10", "program": "dft", "known_error": "On compounds with a large volume per atom in our tests, it missed measured formation enthalpies by 0.06 eV per atom and volumes by 1.7% on average. Its competing phases and elements may have used any of our builds. Put on one zero, their energies agreed within 0.13 meV per atom in nine of ten, but about one magnetic run in fifty ended in another state."}, "notes": ["A learned potential took the relaxation's first steps, and DFT finished it. No distortion of lower symmetry was looked for, except any that an order of spins or orbitals brings, so the crystal may be unstable against one.", "The hull is built from a list of measured and predicted phases of these elements, in the same method. Most of those were relaxed by a learned potential and then loosely by DFT, which in a few left the potential's cell as it was.", "A label such as As1 counts that element's sites, in the structure's order.", "The formation energy is relative to bcc Na, fcc Ca, fcc Al and grey As.", "Our list of phases has no other structure of this formula, so none was compared.", "The gap in r²SCAN+rVV10 is typically 20 to 30% too narrow, by our tests."], "values": {"formation_energy_eV_per_atom": -1.043, "energy_above_hull_meV_per_atom": 0, "cohesive_energy_eV_per_atom": 3.41, "band_gap_eV": 1.25, "gap_is_direct": true, "least_direct_gap_eV": 1.25, "density_g_per_cm3": 3.15, "volume_Å3_per_atom": 24.68, "magnetic_order": "none", "dimensions_of_bonding": 3, "is_polar": true, "nearest_neighbours_Å": {"Al–As": 2.45, "Na–As": 2.84, "Ca–As": 3.02}, "neighbours": {"Na": "4 As (2 at 2.84, 1 at 2.99 and 1 at 3.22 Å) [NaAs₄, with angles of 80, 102, 108 and 139°]", "Ca": "6 As (3 at 3.02, 2 at 3.24 and 1 at 3.51 Å), 1 Al at 3.22 Å and 2 Na at 3.38 Å [CaAs₆ octahedron, uneven bonds, angles 73 to 98°]", "Al": "4 As (3 at 2.45 and 1 at 2.50 Å) [AlAs₄ tetrahedron]", "As1": "1 Al at 2.50 Å, 6 Ca (3 at 3.02 and 3 at 3.51 Å) and 3 Na at 3.22 Å", "As2": "1 Al at 2.45 Å, 3 Na (2 at 2.84 and 1 at 2.99 Å) and 4 Ca (2 at 3.02 and 2 at 3.24 Å)"}, "shortest_distances_of_other_pairs_Å": {"Ca–Ca": 3.67, "Na–Al": 3.82, "Na–Na": 3.83}, "lowest_mixture_of_other_formulas": [{"formula": "NaCaAs", "space_group": "Pnma", "share_of_atoms": 0.409, "formation_energy_eV_per_atom": -1.048, "structure_is_from": "our own calculations"}, {"formula": "Ca3AlAs3", "space_group": "Pnma", "share_of_atoms": 0.318, "formation_energy_eV_per_atom": -1.272, "structure_is_from": "the Materials Project"}, {"formula": "Na3AlAs2", "space_group": "Ibam", "share_of_atoms": 0.273, "formation_energy_eV_per_atom": -0.647, "structure_is_from": "the Materials Project"}], "energy_above_that_mixture_meV_per_atom": -33}, "measured": ["Measured at an unlisted temperature: a = 9.399 Å and c = 7.210 Å (Zeitschrift für Kristallographie 211, 550, 1996; COD 8103912). The relaxed volume is 1.6% smaller. In the measured cell, the relaxed fractional coordinates put every atom within 0.02 Å of its measured place.", "Measured: volume 25.07 Å³/atom (diffraction)."], "structure": {"cell": {"a": 9.355, "c": 7.165}, "sites": [["Na", "6c", 0.1364, 0.8636, 0], ["Ca", "6c", 0.4752, 0.5248, 0.3289], ["Al", "2b", "1/3", "2/3", 0.7067], ["As", "2b", "1/3", "2/3", 0.0563], ["As", "6c", 0.1899, 0.8101, 0.6005]], "relaxed_in": "r²SCAN+rVV10", "before_relaxation": {"source": "a measured one from the Crystallography Open Database", "space_group": "P6_3mc", "cell": {"a": 9.399, "c": 7.21}, "sites": [["Na", "6c", 0.1363, 0.8637, 0], ["Ca", "6c", 0.4753, 0.5247, 0.3273], ["Al", "2b", "1/3", "2/3", 0.706], ["As", "2b", "1/3", "2/3", 0.0528], ["As", "6c", 0.1903, 0.8097, 0.6001]]}}, "notes_on_the_results": {"notes": ["Through its 4 As, Na shares faces with 2 Ca, edges with 2 Ca and 1 Al, and corners with 8 Na (Na–As–Na 85 to 118°), 8 Ca and 2 Al. Through its 6 As, Ca shares faces with 2 Na, 2 Ca and 1 Al, edges with 2 Na, 4 Ca and 1 Al, and corners with 8 Na, 8 Ca (Ca–As–Ca 130 to 141°) and 1 Al. Through its 4 As, Al shares faces with 3 Ca, edges with 3 Na and 3 Ca, and corners with 6 Na and 3 Ca.", "The relaxed crystal is itself among the listed phases, one from the Materials Project, and the Materials Project or the COD lists a sample in its space group.", "No moments survive from a start with parallel spins.", "The band gap is direct, at Γ."]}, "run_times": {"relaxation_and_ground_state": ["r²SCAN+rVV10 single point (22 atoms, 36 k-points, spin-polarised): 55 s on 4 vCPUs (Intel Xeon).", "r²SCAN+rVV10 single point (22 atoms, 96 k-points): 12 s on 16 vCPUs (AMD EPYC).", "r²SCAN+rVV10 relaxation (22 atoms, 36 k-points, 5 steps): 13 s on 16 vCPUs (AMD EPYC).", "r²SCAN+rVV10 single point with band energies (22 atoms, 36 k-points, bands at 40 k-points): 20 s on 16 vCPUs (AMD EPYC).", "r²SCAN+rVV10 single point with band energies (22 atoms, 36 k-points, bands at 3 k-points): 30 s on 4 vCPUs (AMD EPYC).", "Together these used 18 vCPU-minutes."]}}